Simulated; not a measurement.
{"formula": "Cu2FeBr4", "space_group": "I-42m", "property": "band gap", "method": {"name": "HSE06, without phonons or spin–orbit coupling", "program": "dft", "known_error": "In our tests on 44 magnetic insulators of 3d metals, HSE06 missed the measured gap, mostly an edge of absorption, by 0.7 eV on average, and was usually too wide."}, "notes": ["The least direct gap is taken within one spin.", "Excitations within a partly filled d shell can absorb light far below this gap.", "Coordinates of k are in the reciprocal axes of the conventional cell.", "The remaining notes are on the crystal's structure and ground state.", "r²SCAN binds monovalent Cu in halides too weakly against divalent Cu and the metal, by 0.3 to 0.5 eV for each Cu atom in our tests against measurement. So it makes the real CuCl, CuBr and CuI unstable, and halides with less Cu too stable.", "r²SCAN+U+rVV10 can choose the wrong magnetic order, or give one to a crystal that really has none."], "caution": "The crystal's structure or ground state is in some doubt; see the notes after the results.", "values": {"band_gap_eV": 2.68, "gap_type": "indirect, but nearly direct", "valence_top_at": "zone-boundary point k = (0.5, 0.5, 0)", "conduction_bottom_at": "Γ", "least_direct_gap_eV": 2.7, "least_direct_gap_at": "zone-boundary point k = (0.5, 0.5, 0)", "sizes_of_the_largest_moments_within_atomic_spheres_μB": {"Fe": 3.52}}, "structure": {"cell": {"a": 5.642, "c": 10.969}, "sites": [["Cu", "4c", 0, 0.5, 0], ["Fe", "2a", 0, 0, 0], ["Br", "8i", 0.2529, 0.2529, 0.132]], "relaxed_in": "r²SCAN+U+rVV10 (U = 2.5 eV on Fe)", "starting_structure": "a calculated one from the Alexandria database"}, "ground_state": {"method": "r²SCAN+U+rVV10", "program": "dft", "energy_above_hull_meV_per_atom": 90, "band_gap_eV": 1.58, "magnetic_order": "ferromagnetic", "kind_of_order_is_decided_in_this_method": false}, "notes_on_the_results": {"notes": ["Both edges belong to the minority spin.", "The remaining notes are on the crystal's structure and ground state.", "The magnetic order is undecided, since the lowest states are too close to rank with confidence.", "The gap depends on the order: in r²SCAN+U+rVV10 and on the same k-points, another state, with opposed spins and no net moment, has a gap that is 0.11 eV wider."]}, "run_times": {"this_property": ["HSE06 single point with band energies (7 atoms, 75 k-points, bands at 4 k-points, spin-polarised): 22 s on 16 vCPUs (AMD EPYC)."]}}